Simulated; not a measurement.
{"formula": "C6H6N9Na3O3", "space_group": "P-62c", "property": "relaxed structure and formation energy", "method": {"name": "r²SCAN+rVV10", "program": "dft", "known_error": "On molecular and organic crystals with hydrogen in our tests, none with a Hubbard U, it put 14 formation energies 0.1 eV per atom below their measured enthalpies, and made volumes 5% too small, on average. Its competing phases and elements may have used one too. Put on one zero, their energies agreed within 0.13 meV per atom in nine of ten, but about one magnetic run in fifty ended in another state."}, "notes": ["A learned potential took the relaxation's first steps, and DFT finished it. No distortion of lower symmetry was looked for, except any that an order of spins or orbitals brings, so the crystal may be unstable against one.", "The hull is built from a list of measured and predicted phases of these elements, in the same method. Most of those were relaxed by a learned potential and then loosely by DFT, which in a few left the potential's cell as it was.", "The formation energy leaves out zero-point energy, which matters with so much hydrogen.", "An organic compound can lie far above the hull and still keep, since its bonds change only over high barriers.", "The groups are judged by their atoms' distances, and leave out bonds to metals.", "A label such as C1 counts that element's sites, in the structure's order.", "The formation energy is relative to bcc Na, graphite, O₂ molecules, N₂ molecules and H₂ molecules.", "Our list of phases has no other structure of this formula, so none was compared.", "The gap in r²SCAN+rVV10 is typically 20 to 30% too narrow, by our tests."], "values": {"formation_energy_eV_per_atom": -0.525, "energy_above_hull_meV_per_atom": 117, "cohesive_energy_eV_per_atom": 4.8, "band_gap_eV": 4.21, "gap_is_direct": true, "least_direct_gap_eV": 4.21, "density_g_per_cm3": 1.86, "volume_Å3_per_atom": 10.61, "magnetic_order": "none", "covalent_groups_of_non_metals_per_formula_unit": {"C6N9": 1, "H2O": 3}, "dimensions_of_bonding": 3, "is_polar": false, "nearest_neighbours_Å": {"O–H": 0.97, "C–N": 1.17, "Na–N": 2.39}, "neighbours": {"Na": "4 N (2 at 2.39 and 2 at 2.53 Å) and 2 O at 2.43 Å [NaN₄O₂ octahedron, angles 77 to 110°]", "C1": "3 N (1 at 1.34, 1 at 1.35 and 1 at 1.36 Å)", "C2": "2 N at 1.17 and 1.30 Å (175° apart)", "O": "2 H at 0.97 and 1.00 Å (104° apart) and 2 Na at 2.43 Å (Na–O–Na 82°)", "N1": "1 C at 1.17 Å and 2 Na at 2.39 Å", "N2": "2 C at 1.30 and 1.36 Å (118° apart) and 2 Na at 2.53 Å", "N3": "2 C at 1.34 and 1.35 Å (116° apart)", "H1": "1 O at 1.00 Å, facing 1 N at 1.78 Å (O–H···N 166°)", "H2": "1 O at 0.97 Å, facing 1 O at 2.24 Å (O–H···O 155°)"}, "shortest_distances_of_other_pairs_Å": {"Na–Na": 3.2}, "lowest_mixture_of_other_formulas": [{"formula": "C3H6N6", "space_group": "P2_1/c", "share_of_atoms": 0.556, "formation_energy_eV_per_atom": -0.23}, {"formula": "NaCON", "space_group": "R-3c", "share_of_atoms": 0.444, "formation_energy_eV_per_atom": -1.156, "structure_is_from": "our own calculations"}], "energy_above_that_mixture_meV_per_atom": 117}, "structure": {"cell": {"a": 10.169, "c": 6.396}, "sites": [["Na", "6g", 0.4052, 0, 0], ["C", "6h", 0.0615, 0.1485, 0.25], ["C", "6h", 0.1247, 0.7359, 0.25], ["O", "6h", 0.464, 0.2016, 0.25], ["N", "6h", 0.0838, 0.6059, 0.25], ["N", "6h", 0.118, 0.301, 0.25], ["N", "6h", 0.155, 0.0909, 0.25], ["H", "6h", 0.3564, 0.1785, 0.25], ["H", "6h", 0.5228, 0.3112, 0.25]], "relaxed_in": "r²SCAN+rVV10", "before_relaxation": {"source": "a calculated one from the Materials Project", "space_group": "P-62c", "cell": {"a": 10.303, "c": 6.598}, "sites": [["Na", "6g", 0.4067, 0, 0], ["C", "6h", 0.0621, 0.1477, 0.25], ["C", "6h", 0.1229, 0.7365, 0.25], ["O", "6h", 0.4653, 0.1956, 0.25], ["N", "6h", 0.0814, 0.6065, 0.25], ["N", "6h", 0.119, 0.2992, 0.25], ["N", "6h", 0.1542, 0.0895, 0.25], ["H", "6h", 0.357, 0.1701, 0.25], ["H", "6h", 0.5233, 0.305, 0.25]]}}, "notes_on_the_results": {"notes": ["Through its 2 O and 4 N, Na shares faces with 2 Na. That count leaves out C.", "The relaxed crystal is itself among the listed phases, one from the Materials Project, and the Materials Project or the COD lists a sample in its space group.", "No moments survive from a start with parallel spins.", "The band gap is direct, at M. The valence bands are as high at K, to within 0.01 eV. The conduction bands are as low at Γ, to within 0.01 eV."]}, "run_times": {"relaxation_and_ground_state": ["The learned potential PET-MAD, first guess at the structure, which DFT may not use (54 atoms): 17 s on 4 vCPUs (AMD EPYC).", "r²SCAN+rVV10 single point, 2 runs (54 atoms): 14 s (96 k-points) and 27 s (36 k-points, spin-polarised) on 16 vCPUs (AMD EPYC).", "r²SCAN+rVV10 relaxation (54 atoms, 36 k-points, 7 steps): 26 s on 16 vCPUs (AMD EPYC).", "r²SCAN+rVV10 single point with band energies, 2 runs (54 atoms, 36 k-points): 18 s (bands at 13 k-points) and 34 s (bands at 32 k-points) on 16 vCPUs (AMD EPYC).", "Together these used 33 vCPU-minutes."]}}